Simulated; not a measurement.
{"formula": "Zn2GeSiN4", "space_group": "I-4", "property": "point defect", "of": {"defect": "interstitial H"}, "method": {"name": "HSE06 supercell at one k-point, with the atoms held where r²SCAN left them after a search in PBEsol, and corrected for its size", "program": "VASP 6.6.1, with our DFT code for the band gap and the permittivities, and pydefect 0.10.1 for the correction", "known_error": "Hydrogen's levels were 0.09 eV from measured ones on average in eight semiconductors, though in wide gaps it came out deep where a shallow state is also seen."}, "notes": ["Charges from +1 to −1 were calculated, in a supercell of 80 atoms whose images lie 9.6 Å apart. There, at one mean-value k-point, away from Γ, VASP relaxed eleven defect structures with PBEsol, and then, with r²SCAN, the best at each charge that the defect held. A relaxation stops, often at its first step in the second functional, once it is predicted to gain under 4 meV more in the first or 8 meV in the second, and that gain is counted. One that runs out of steps may have up to 50 meV left. The size correction (after Kumagai and Oba) uses a static permittivity of 9.5 to 9.8 by axis.", "Only its likeliest places were calculated, so a lower one may have been missed. Only the nearest neighbours are listed, so longer bonds may be left out.", "The remaining notes are on the crystal's structure and ground state.", "The gap in r²SCAN is typically 20 to 30% too narrow, by our tests."], "caution": "Some of these results are doubtful; see the notes after them.", "structure": {"cell": {"a": 4.496, "c": 8.515}, "sites": [["Zn", "2a", 0, 0, 0], ["Zn", "2c", 0, 0.5, 0.25], ["Ge", "2b", 0, 0, 0.5], ["Si", "2d", 0, 0.5, 0.75], ["N", "8g", 0.2059, 0.2607, 0.6299]], "relaxed_in": "r²SCAN", "starting_structure": "a calculated one from the Open Quantum Materials Database"}, "values": {"host_band_gap_eV": 4.0, "stable_charges": [1, -1], "transition_levels": [{"charges": "+1/-1", "above_valence_band_eV": 3.32, "below_conduction_band_eV": 0.68}]}, "ground_state": {"method": "r²SCAN", "program": "our DFT code", "energy_above_hull_meV_per_atom": 9, "magnetic_order": "none"}, "notes_on_the_results": {"notes": ["VASP then ran HSE06 on three of the defect's structures and on the perfect cell, with the atoms held. Those are the states that were stable in r²SCAN or might become so, and the hybrid hasn't tested any other charge. The valence-band top is the perfect cell's highest level, moved by r²SCAN's step from its k-point to the true top, and the gap of 4.0 eV is HSE06's by our DFT code.", "As the Fermi level rises through the gap, the defect's charge goes from +1 to −1. (+1/−1) lies 3.32 eV above the valence-band top and 0.68 eV below the conduction-band bottom. It takes more than one electron at once (negative U), and there the charge 0 lies 0.64 eV higher by a hydrogen-like estimate.", "Counting from the valence-band top, the study from r²SCAN's energies, in the same gap, has (+1/−1) at 3.30 eV.", "At a charge of +1, it has 1 N at 1.03 Å. At a charge of −1, it has 1 Ge at 1.79 Å, 1 Si at 1.81 Å and 2 Zn at 1.88 Å.", "HSE06 often makes so wide a gap too narrow, by a few tenths of an eV or, in the widest, by over 2 eV, so levels may lie further from one edge or both than is given, and one just inside the true gap may be missed.", "Another form of this crystal is 4 meV per atom lower, so this one may be unstable to a distortion that this supercell can't hold."]}, "run_times": {"this_property": ["Our DFT code, r²SCAN single point (8 atoms, 5×5×5 k-mesh): 5 s on 4 vCPUs (AMD EPYC).", "Our DFT code, HSE06 single point with band energies (8 atoms, 75 k-points, bands at 3 k-points): 25 s on 16 vCPUs (AMD EPYC).", "Our DFT code, r²SCAN single point with band energies (8 atoms, 245 k-points, bands at 4 k-points): 7 s on 4 vCPUs (AMD EPYC).", "Our DFT code, r²SCAN DFPT Γ-point phonons, permittivity and Born charges with their ground state (8 atoms, 5×5×5 k-mesh, further k-points of its own for the field's response): 21 s on 16 vCPUs (Intel Xeon).", "pydefect, finite-size charge corrections, 16 runs: 2 to 5 s each on 4 vCPUs, summing to 48 s.", "Its runs, timed or not, include those on the perfect crystal, and the semilocal search for the defect's structures."]}}